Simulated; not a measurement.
{"formula": "Ba6Ca2Ru3TaO18", "space_group": "Cm", "property": "surface energy and band edges", "of": {"face": "(0 0 1)", "terminations": ["O, with BaO2 at 0.20 Å and Ru at 1.14 Å beneath it as cut", "Ca, with O at 1.13 Å beneath it as cut"]}, "method": {"name": "r²SCAN on a slab", "program": "dft"}, "notes": ["The cut breaks 19.7 Ba–O (2.87 to 3.31 Å) and 9.8 Ca–O (2.26 to 2.27 Å) bonds per nm², for the two new faces together.", "The slab's two sides differ, so its energy and stress are their means, and any pair of numbers is in the order of the terminations.", "The slab is bare and stoichiometric. A learned potential (PET-OMat) chose its cut.", "The values leave out spin–orbit coupling.", "The remaining notes are on the crystal's structure and ground state.", "The magnetic orders were compared without spin–orbit coupling, which is strong on Ru, and can change which is lowest.", "r²SCAN can choose the wrong magnetic order, or give one to a crystal that really has none."], "caution": "Some of these results are doubtful; see the notes after them.", "structure": {"cell": {"a": 10.288, "b": 5.931, "c": 14.692, "beta": 91.18}, "sites": [["Ba", "2a", 0, 0, 0], ["Ba", "2a", 0.0059, 0, 0.6961], ["Ba", "2a", 0.3299, 0, 0.5013], ["Ba", "2a", 0.3372, 0, 0.1903], ["Ba", "2a", 0.6626, 0, 0.3378], ["Ba", "2a", 0.6723, 0, 0.8434], ["Ca", "2a", 0.6689, 0, 0.0904], ["Ca", "2a", 0.6687, 0, 0.5929], ["Ru", "2a", 0.0071, 0, 0.2463], ["Ru", "2a", 0.3301, 0, 0.9331], ["Ru", "2a", 0.3441, 0, 0.7501], ["Ta", "2a", 0.9926, 0, 0.4369], ["O", "2a", 0.1484, 0, 0.3483], ["O", "2a", 0.1878, 0, 0.8324], ["O", "2a", 0.4775, 0, 0.0105], ["O", "2a", 0.5065, 0, 0.6928], ["O", "2a", 0.8231, 0, 0.486], ["O", "2a", 0.861, 0, 0.1671], ["O", "4b", 0.0615, 0.2399, 0.5073], ["O", "4b", 0.0932, 0.2325, 0.1833], ["O", "4b", 0.2448, 0.2333, 0.9951], ["O", "4b", 0.2745, 0.2317, 0.6755], ["O", "4b", 0.4115, 0.2257, 0.8453], ["O", "4b", 0.4261, 0.2756, 0.3328]], "relaxed_in": "r²SCAN", "starting_structure": "a calculated one from the Materials Project", "slab": {"atoms": 120, "thickness_A": 29.4, "surface_cell": {"a": 5.93, "b": 10.29, "gamma": 90.0}}}, "values": {"mean_surface_energy_J_per_m2": null, "ionisation_energy_eV": null, "electron_affinity_eV": null}, "ground_state": {"method": "r²SCAN", "program": "dft", "energy_above_hull_meV_per_atom": 10, "magnetic_order": "antiferromagnetic"}, "notes_on_the_results": {"notes": ["As cut, the slab has an electric field inside, from a polar cut or from charge that passes between its sides, and it wasn't relaxed. Another termination of this face needn't have one. Such a field tilts a slab's levels, and makes its energy depend on its thickness. So its figures are unreliable, and none is given as a value.", "The remaining notes are on the crystal's structure and ground state.", "The crystal's relaxation began in space group P3m1 with 30 atoms in the primitive cell, and didn't keep that symmetry.", "Without a U, the gap in r²SCAN of a compound with moments on an open d shell can be several times too narrow."], "on_the_method": {"known_error": "None applies, since it gives no value."}}, "run_times": {"this_property": ["The learned potential PET-OMat, first guess at the structure, which DFT may not use (60 atoms): 24 s on 4 vCPUs (AMD EPYC).", "The learned potential PET-OMat, screening and relaxations of candidate slabs, 9 runs: from 10 s (at most 96 atoms) to 20 min (at most 200 atoms, 11 faces) on 16 vCPUs (AMD EPYC), summing to 38 min.", "r²SCAN single point, 16 runs (spin-polarised): from 32 min (180 atoms, 8 k-points, cell with vacuum) to 5.0 h (180 atoms, 40 k-points, cell with vacuum) on 32 vCPUs, summing to 22 h.", "r²SCAN single point, 11 runs (spin-polarised): from 2.5 min (60 atoms, 20 k-points) to 39 min (120 atoms, 8 k-points, cell with vacuum) on 16 vCPUs, summing to 2.0 h.", "r²SCAN single point, out of memory (300 atoms, 20 k-points, spin-polarised, cell with vacuum): 13 s on 16 vCPUs (AMD EPYC).", "r²SCAN single point, out of memory (300 atoms, 4 k-points, spin-polarised, cell with vacuum): 5 s on 32 vCPUs (Intel Xeon).", "r²SCAN single point, with its SCF unconverged, 2 runs (300 atoms, 4 k-points, spin-polarised, cell with vacuum): 2.3 to 3.7 h each on 32 vCPUs (Intel Xeon).", "r²SCAN single point, with its SCF unconverged (120 atoms, 8 k-points, spin-polarised, cell with vacuum): 2.2 h on 16 vCPUs (Intel Xeon).", "r²SCAN relaxation in a fixed cell, 4 runs (spin-polarised, cell with vacuum): from 11 min (60 atoms, 6 k-points, 8 steps) to 3.7 h (120 atoms, 12 k-points, 9 steps) on 16 vCPUs, summing to 4.4 h.", "r²SCAN relaxation in a fixed cell, 2 runs (120 atoms, 28 k-points, spin-polarised, cell with vacuum): 47 min (3 steps) and 98 min (10 steps) on 32 vCPUs (AMD EPYC).", "r²SCAN single point with band energies, 2 runs (120 atoms, 60 k-points, bands at 18 k-points, spin-polarised, cell with vacuum): 46 to 87 min each on 32 vCPUs.", "r²SCAN single point with band energies (60 atoms, 10 k-points, bands at 1 k-point, spin-polarised): 1.7 min on 16 vCPUs (AMD EPYC).", "HSE06 single point with band energies (60 atoms, 6 k-points, bands at 4 k-points, spin-polarised): 21 min on 32 vCPUs (AMD EPYC).", "HSE06 single point, 2 runs (60 atoms, 8 k-points, spin-polarised, cell with vacuum): 46 to 78 min each on 32 vCPUs (AMD EPYC).", "Together these used 1273 vCPU-hours.", "These runs were for 8 cuts of its faces together."]}}